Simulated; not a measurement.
{"material": "amorphous Si₀.₆Zr₀.₄O₂ on GaAs", "family": "amorphous insulators on silicon, germanium and other cubic channels", "design": {"channel": "GaAs", "host": "Si", "guest": "Zr", "share": 0.4, "nitrogen": 0}, "what": "one periodic stack of amorphous Si₀.₆Zr₀.₄O₂ and GaAs(001), with two interfaces", "formula": "Ga48Zr18As40O102Si27", "method": "A stack is periodic, with two abrupt interfaces on GaAs(001), and has no native oxide, interlayer, hydrogen or fixed charge. Both of the channel's faces end in Ga. The insulator has just enough extra anions to take the electrons of the faces' cut bonds. The insulator was melted and quenched between the faces by the learned potential PET-MAD, with every mass set to 25 u, under restraints that keep the channel whole, its back bonds free of anions, the anions apart and the film unpolarised. Then r²SCAN relaxed it for up to about eight steps at one k-point, with the channel's inner planes held, and lined up the two sides by the potentials at their atoms. The insulator's edges are medians over 6 cells of the glass alone, which PET-MAD quenched and r²SCAN relaxed. They are from PBE0 with 1/ε∞ of exact exchange, in one snapshot of PET-MAD's zero-point and 300 K vibrations. The channel's edges are HSE06's at r²SCAN's lattice, with the valence edge raised as spin–orbit coupling raises r²SCAN's. The code is our DFT code, but for the channel's lattice and spin–orbit shift and the glass's ε∞, which are VASP's.", "check_against_measurements": {"summary": "This method failed its check, against internal photoemission from one group on 12 channels and photoemission from seven groups on silicon. Between channels, a change in the insulator's conduction edge over the channel's valence edge was 0.68 eV off (root mean square), where 0.5 was allowed and predicting no change gives 0.70. A change of insulator was 0.69 eV off for electrons, against 0.64, and 0.87 for holes, against 0.92. Without silica, both were about twice as far off as predicting no change. Against internal photoemission, the conduction edges of insulators other than silica lay 0.5 eV too low on silicon, on average, and 0.5 eV too high on germanium. Barriers for holes were 0.7 eV too high on average, and Al₂O₃'s and HfO₂'s on silicon 0.9 to 2.3 eV too high. Nine of the alloy channels weren't compared, SiGe among them. The channel's gap, which the barrier for electrons subtracts, is unchecked, as are the density, the permittivity and the bonds.", "properties": {}}, "caveats": ["The potential feels no long-range field, and it sets where the ions near the interface end up, and so the interface's dipole. Melting eight pairs again in r²SCAN moved their mean barriers by up to 0.7 eV, and the standard errors leave that out.", "A stack has a gap if r²SCAN gives it over 0.3 eV at its one k-point. The others are averaged in, and the mean is unsound if they are the majority.", "By our own rule, a cell is partly crystallised if its cations' strongest Bragg peak is over half a perfect crystal's. Glassy ones have 0.15 to 0.4 of it, and some lie between.", "The hybrid's gaps of these glasses can miss those of real films by about 2 eV either way. Silica's is 9.9 eV against a measured 8.9 (Afanas'ev and Stesmans, 2000)."], "this_stack": {"electron_barrier_ev": 2.854, "hole_barrier_ev": 3.667, "r2scan_gap_at_one_k_point_ev": 1.785}, "mean_of_all_stacks": {"electron_barrier_ev": 2.834, "hole_barrier_ev": 3.685, "percent_with_a_gap": 100.0}, "partly_crystallised": false, "strongest_bragg_peak_of_the_cations": 0.152, "mean_atom_of_the_channel_faces": {"bonds_to_insulator_anions": 2.062, "bonds_to_insulator_cations": 0.062, "bonds_along_the_face": 0.0, "share_with_under_four_bonds": 0.0}, "largest_force_left_ev_angstrom": 0.081, "quench_ps": 13.8, "structure_from_learned_potential": {"lattice_angstrom": [[11.336, 0.0, 0.0], [0.0, 11.336, 0.0], [0.0, 0.0, 33.232]], "sites_fractional": [["Ga", 0.9635, 0.9685, 0.4322], ["Ga", 0.256, 0.2556, 0.4202], ["Ga", 0.032, 0.5084, 0.4211], ["Ga", 0.2242, 0.7244, 0.4324], ["Ga", 0.5316, 0.0242, 0.4211], ["Ga", 0.7228, 0.2411, 0.4358], ["Ga", 0.4751, 0.4719, 0.4291], ["Ga", 0.7718, 0.7549, 0.4216], ["As", 0.1275, 0.369, 0.3779], ["As", 0.3787, 0.1217, 0.3815], ["As", 0.117, 0.8692, 0.3888], ["As", 0.3716, 0.6232, 0.3883], ["As", 0.6196, 0.3691, 0.3856], ["As", 0.8643, 0.1242, 0.3903], ["As", 0.6311, 0.8719, 0.3827], ["As", 0.8837, 0.6173, 0.3818], ["Ga", 0.9908, 0.2412, 0.3423], ["Ga", 0.2448, 0.9933, 0.3428], ["Ga", 0.0024, 0.7507, 0.3409], ["Ga", 0.2552, 0.5022, 0.3406], ["Ga", 0.4996, 0.2516, 0.3399], ["Ga", 0.7523, 0.0043, 0.3417], ["Ga", 0.4966, 0.7466, 0.3428], ["Ga", 0.747, 0.4955, 0.3421], ["As", 0.125, 0.125, 0.2985], ["As", 0.375, 0.375, 0.2985], ["As", 0.125, 0.625, 0.2985], ["As", 0.375, 0.875, 0.2985], ["As", 0.625, 0.125, 0.2985], ["As", 0.875, 0.375, 0.2985], ["As", 0.625, 0.625, 0.2985], ["As", 0.875, 0.875, 0.2985], ["Ga", 0.0, 0.0, 0.2559], ["Ga", 0.25, 0.25, 0.2559], ["Ga", 0.0, 0.5, 0.2559], ["Ga", 0.25, 0.75, 0.2559], ["Ga", 0.5, 0.0, 0.2559], ["Ga", 0.75, 0.25, 0.2559], ["Ga", 0.5, 0.5, 0.2559], ["Ga", 0.75, 0.75, 0.2559], ["As", 0.125, 0.375, 0.2132], ["As", 0.375, 0.125, 0.2132], ["As", 0.125, 0.875, 0.2132], ["As", 0.375, 0.625, 0.2132], ["As", 0.625, 0.375, 0.2132], ["As", 0.875, 0.125, 0.2132], ["As", 0.625, 0.875, 0.2132], ["As", 0.875, 0.625, 0.2132], ["Ga", 0.0, 0.25, 0.1706], ["Ga", 0.25, 0.0, 0.1706], ["Ga", 0.0, 0.75, 0.1706], ["Ga", 0.25, 0.5, 0.1706], ["Ga", 0.5, 0.25, 0.1706], ["Ga", 0.75, 0.0, 0.1706], ["Ga", 0.5, 0.75, 0.1706], ["Ga", 0.75, 0.5, 0.1706], ["As", 0.125, 0.125, 0.1279], ["As", 0.375, 0.375, 0.1279], ["As", 0.125, 0.625, 0.1279], ["As", 0.375, 0.875, 0.1279], ["As", 0.625, 0.125, 0.1279], ["As", 0.875, 0.375, 0.1279], ["As", 0.625, 0.625, 0.1279], ["As", 0.875, 0.875, 0.1279], ["Ga", 0.0014, 0.9986, 0.0847], ["Ga", 0.2532, 0.2528, 0.0851], ["Ga", 0.0034, 0.4997, 0.0846], ["Ga", 0.2499, 0.7509, 0.0853], ["Ga", 0.503, 0.0013, 0.0871], ["Ga", 0.7523, 0.2515, 0.0854], ["Ga", 0.5001, 0.5031, 0.084], ["Ga", 0.7548, 0.7478, 0.0848], ["As", 0.1442, 0.3897, 0.0425], ["As", 0.3912, 0.1335, 0.0435], ["As", 0.1222, 0.8695, 0.0418], ["As", 0.381, 0.6373, 0.0421], ["As", 0.6404, 0.386, 0.0416], ["As", 0.8883, 0.1381, 0.0426], ["As", 0.6378, 0.8902, 0.0458], ["As", 0.8825, 0.6257, 0.0421], ["Ga", 0.0275, 0.2607, 0.002], ["Ga", 0.2457, 0.0139, 0.0102], ["Ga", 0.013, 0.7305, 0.9949], ["Ga", 0.2398, 0.5429, 0.997], ["Ga", 0.5337, 0.2484, 0.0014], ["Ga", 0.7445, 0.0311, 0.0037], ["Ga", 0.5197, 0.7625, 0.0051], ["Ga", 0.7919, 0.4845, 0.9967], ["Zr", 0.7053, 0.0479, 0.7659], ["O", 0.5282, 0.5718, 0.9272], ["O", 0.7478, 0.5151, 0.945], ["Zr", 0.1766, 0.1348, 0.9319], ["Zr", 0.5418, 0.0192, 0.8525], ["Si", 0.1854, 0.1987, 0.5746], ["O", 0.5266, 0.6807, 0.8145], ["Zr", 0.8249, 0.8545, 0.9134], ["Si", 0.9411, 0.3503, 0.9283], ["O", 0.7462, 0.3597, 0.4723], ["O", 0.8409, 0.0462, 0.8031], ["Si", 0.0876, 0.3859, 0.7252], ["O", 0.9922, 0.6845, 0.6508], ["O", 0.4373, 0.6148, 0.7056], ["Zr", 0.5376, 0.7256, 0.6753], ["O", 0.6604, 0.8754, 0.5241], ["Zr", 0.5631, 0.047, 0.5136], ["O", 0.1496, 0.2737, 0.7039], ["Si", 0.4373, 0.4663, 0.9304], ["O", 0.4309, 0.9466, 0.8915], ["Zr", 0.3804, 0.97, 0.7573], ["O", 0.2353, 0.993, 0.5], ["Si", 0.9628, 0.551, 0.6647], ["Si", 0.2884, 0.5666, 0.5584], ["O", 0.2254, 0.2118, 0.4742], ["Si", 0.347, 0.9084, 0.4933], ["Si", 0.4448, 0.264, 0.9066], ["O", 0.2169, 0.0152, 0.7585], ["O", 0.5287, 0.2686, 0.6126], ["O", 0.9087, 0.1985, 0.6801], ["O", 0.9091, 0.3789, 0.9763], ["Zr", 0.0382, 0.7302, 0.5954], ["O", 0.1168, 0.0061, 0.6634], ["O", 0.4072, 0.0878, 0.8094], ["O", 0.3623, 0.8119, 0.7824], ["Si", 0.7, 0.4703, 0.6811], ["O", 0.508, 0.0499, 0.6409], ["O", 0.9618, 0.3361, 0.7432], ["Si", 0.8081, 0.2373, 0.6473], ["Si", 0.6315, 0.7669, 0.7977], ["O", 0.117, 0.6231, 0.9791], ["O", 0.5519, 0.1788, 0.8936], ["O", 0.9363, 0.8777, 0.8673], ["O", 0.4328, 0.3954, 0.887], ["O", 0.3446, 0.4952, 0.5972], ["O", 0.765, 0.9215, 0.7305], ["Si", 0.9912, 0.3605, 0.596], ["O", 0.8627, 0.7027, 0.7399], ["O", 0.1151, 0.6194, 0.4534], ["Zr", 0.9366, 0.7223, 0.7943], ["O", 0.3566, 0.3655, 0.4424], ["O", 0.0993, 0.6455, 0.7807], ["O", 0.995, 0.4032, 0.5502], ["O", 0.6989, 0.6637, 0.4604], ["Zr", 0.7196, 0.1378, 0.9196], ["O", 0.409, 0.3782, 0.6873], ["O", 0.9099, 0.7743, 0.5588], ["Si", 0.3738, 0.894, 0.9327], ["O", 0.7013, 0.7299, 0.9121], ["Si", 0.4979, 0.1832, 0.7858], ["O", 0.5195, 0.4709, 0.4841], ["O", 0.1424, 0.1321, 0.9917], ["Zr", 0.6954, 0.5154, 0.4928], ["O", 0.388, 0.664, 0.5475], ["O", 0.8631, 0.8502, 0.4578], ["O", 0.9943, 0.1063, 0.7478], ["O", 0.1076, 0.281, 0.6045], ["O", 0.9448, 0.6105, 0.8428], ["O", 0.5907, 0.9095, 0.8048], ["Si", 0.1455, 0.1032, 0.4945], ["O", 0.3192, 0.9117, 0.6385], ["O", 0.3161, 0.4897, 0.9519], ["O", 0.0549, 0.4974, 0.6969], ["O", 0.6424, 0.1034, 0.4553], ["O", 0.8275, 0.5329, 0.6788], ["O", 0.7233, 0.3362, 0.6669], ["Zr", 0.1625, 0.1005, 0.7101], ["O", 0.1025, 0.1486, 0.5382], ["O", 0.8382, 0.2638, 0.9107], ["O", 0.7612, 0.7512, 0.8143], ["O", 0.8765, 0.5897, 0.5056], ["O", 0.2846, 0.7862, 0.9228], ["O", 0.3235, 0.6944, 0.8521], ["Si", 0.5881, 0.1374, 0.6139], ["O", 0.2325, 0.0881, 0.6005], ["O", 0.1795, 0.4298, 0.7593], ["O", 0.9275, 0.7928, 0.954], ["O", 0.2567, 0.4807, 0.5202], ["Si", 0.4122, 0.9816, 0.6668], ["O", 0.6627, 0.645, 0.5394], ["O", 0.6147, 0.156, 0.8139], ["O", 0.8007, 0.0041, 0.9512], ["O", 0.295, 0.2658, 0.5549], ["Zr", 0.4587, 0.4625, 0.736], ["O", 0.4846, 0.2033, 0.5073], ["O", 0.0557, 0.2678, 0.9408], ["O", 0.1443, 0.4857, 0.8361], ["O", 0.6425, 0.1475, 0.9764], ["Si", 0.3844, 0.6941, 0.8084], ["O", 0.7098, 0.7492, 0.6786], ["Si", 0.1945, 0.9705, 0.6245], ["Si", 0.9735, 0.0182, 0.7894], ["Si", 0.1825, 0.5372, 0.7918], ["Si", 0.0588, 0.9504, 0.8632], ["O", 0.43, 0.9083, 0.5342], ["Si", 0.0473, 0.5466, 0.8671], ["Zr", 0.4616, 0.4162, 0.6334], ["O", 0.6306, 0.746, 0.7487], ["O", 0.5249, 0.7604, 0.6161], ["Zr", 0.366, 0.3277, 0.504], ["O", 0.1254, 0.6439, 0.8919], ["Zr", 0.5292, 0.7609, 0.5578], ["O", 0.0122, 0.4121, 0.4648], ["O", 0.0349, 0.065, 0.4681], ["O", 0.698, 0.9991, 0.8825], ["O", 0.5269, 0.0947, 0.7471], ["O", 0.0769, 0.0264, 0.904], ["Si", 0.7545, 0.7798, 0.7235], ["O", 0.6392, 0.6692, 0.9871], ["O", 0.3084, 0.7863, 0.474], ["Zr", 0.0437, 0.5157, 0.5084], ["O", 0.3211, 0.1992, 0.9065], ["O", 0.6315, 0.4704, 0.724], ["O", 0.29, 0.9966, 0.9546], ["O", 0.4613, 0.3144, 0.7752], ["O", 0.0597, 0.0483, 0.8273], ["O", 0.1536, 0.6244, 0.5654], ["O", 0.8748, 0.2843, 0.6074], ["O", 0.9943, 0.8824, 0.7796], ["O", 0.6018, 0.0845, 0.5693], ["O", 0.7702, 0.1941, 0.7419], ["O", 0.4666, 0.8849, 0.6986], ["O", 0.1654, 0.8568, 0.8588], ["O", 0.9896, 0.4502, 0.8985], ["O", 0.1249, 0.8762, 0.5976], ["O", 0.3297, 0.5719, 0.7872], ["Si", 0.9033, 0.2127, 0.7291], ["Zr", 0.7959, 0.7618, 0.514], ["O", 0.4482, 0.976, 0.4661], ["Si", 0.6574, 0.6248, 0.9413], ["O", 0.3389, 0.0664, 0.6975], ["O", 0.9871, 0.4805, 0.6225], ["O", 0.4832, 0.3272, 0.9518], ["Si", 0.2216, 0.7433, 0.8817], ["O", 0.472, 0.8571, 0.9643], ["O", 0.7187, 0.1344, 0.6342], ["O", 0.6004, 0.5249, 0.649]]}, "structure_after_r2scan": {"lattice_angstrom": [[11.336, 0.0, 0.0], [0.0, 11.336, 0.0], [0.0, 0.0, 33.232]], "sites_fractional": [["Ga", 0.9604, 0.9646, 0.4321], ["Ga", 0.2526, 0.2541, 0.4198], ["Ga", 0.0274, 0.5062, 0.4197], ["Ga", 0.2198, 0.7204, 0.4319], ["Ga", 0.5282, 0.0219, 0.4204], ["Ga", 0.7209, 0.2361, 0.4357], ["Ga", 0.4725, 0.4692, 0.4294], ["Ga", 0.7675, 0.7526, 0.4206], ["As", 0.1258, 0.3679, 0.3772], ["As", 0.3761, 0.1205, 0.3814], ["As", 0.1148, 0.8673, 0.3889], ["As", 0.3702, 0.6216, 0.3886], ["As", 0.6177, 0.3669, 0.3859], ["As", 0.8633, 0.1213, 0.3903], ["As", 0.628, 0.8706, 0.3822], ["As", 0.8803, 0.6163, 0.3812], ["Ga", 0.9891, 0.2392, 0.342], ["Ga", 0.2427, 0.9915, 0.3427], ["Ga", 0.001, 0.7494, 0.3407], ["Ga", 0.2549, 0.5015, 0.3405], ["Ga", 0.498, 0.2503, 0.3399], ["Ga", 0.751, 0.0026, 0.3415], ["Ga", 0.4945, 0.7447, 0.3425], ["Ga", 0.7443, 0.4932, 0.3419], ["As", 0.125, 0.125, 0.2985], ["As", 0.375, 0.375, 0.2985], ["As", 0.125, 0.625, 0.2985], ["As", 0.375, 0.875, 0.2985], ["As", 0.625, 0.125, 0.2985], ["As", 0.875, 0.375, 0.2985], ["As", 0.625, 0.625, 0.2985], ["As", 0.875, 0.875, 0.2985], ["Ga", 0.0, 0.0, 0.2559], ["Ga", 0.25, 0.25, 0.2559], ["Ga", 0.0, 0.5, 0.2559], ["Ga", 0.25, 0.75, 0.2559], ["Ga", 0.5, 0.0, 0.2559], ["Ga", 0.75, 0.25, 0.2559], ["Ga", 0.5, 0.5, 0.2559], ["Ga", 0.75, 0.75, 0.2559], ["As", 0.125, 0.375, 0.2132], ["As", 0.375, 0.125, 0.2132], ["As", 0.125, 0.875, 0.2132], ["As", 0.375, 0.625, 0.2132], ["As", 0.625, 0.375, 0.2132], ["As", 0.875, 0.125, 0.2132], ["As", 0.625, 0.875, 0.2132], ["As", 0.875, 0.625, 0.2132], ["Ga", 0.0, 0.25, 0.1706], ["Ga", 0.25, 0.0, 0.1706], ["Ga", 0.0, 0.75, 0.1706], ["Ga", 0.25, 0.5, 0.1706], ["Ga", 0.5, 0.25, 0.1706], ["Ga", 0.75, 0.0, 0.1706], ["Ga", 0.5, 0.75, 0.1706], ["Ga", 0.75, 0.5, 0.1706], ["As", 0.125, 0.125, 0.1279], ["As", 0.375, 0.375, 0.1279], ["As", 0.125, 0.625, 0.1279], ["As", 0.375, 0.875, 0.1279], ["As", 0.625, 0.125, 0.1279], ["As", 0.875, 0.375, 0.1279], ["As", 0.625, 0.625, 0.1279], ["As", 0.875, 0.875, 0.1279], ["Ga", 0.9993, 0.9996, 0.0846], ["Ga", 0.2513, 0.254, 0.0847], ["Ga", 0.0022, 0.5005, 0.0844], ["Ga", 0.2479, 0.7517, 0.0853], ["Ga", 0.5013, 0.0023, 0.0866], ["Ga", 0.7501, 0.2522, 0.0852], ["Ga", 0.4988, 0.5033, 0.084], ["Ga", 0.7526, 0.7486, 0.0848], ["As", 0.1396, 0.3884, 0.0416], ["As", 0.3854, 0.1318, 0.0427], ["As", 0.1167, 0.8679, 0.0414], ["As", 0.3757, 0.6344, 0.0421], ["As", 0.6361, 0.3851, 0.0409], ["As", 0.8824, 0.1354, 0.042], ["As", 0.6332, 0.8876, 0.045], ["As", 0.8786, 0.6258, 0.0418], ["Ga", 0.0204, 0.2581, 0.0019], ["Ga", 0.2379, 0.0134, 0.0099], ["Ga", 0.0065, 0.731, 0.9939], ["Ga", 0.2323, 0.5422, 0.9967], ["Ga", 0.5265, 0.2465, 0.0014], ["Ga", 0.7376, 0.0289, 0.003], ["Ga", 0.5121, 0.7597, 0.0051], ["Ga", 0.7872, 0.4833, 0.997], ["Zr", 0.6923, 0.0448, 0.7653], ["O", 0.5242, 0.5638, 0.9263], ["O", 0.745, 0.5143, 0.9452], ["Zr", 0.1631, 0.1286, 0.931], ["Zr", 0.5293, 0.0147, 0.8524], ["Si", 0.1818, 0.1981, 0.574], ["O", 0.513, 0.6748, 0.8136], ["Zr", 0.8152, 0.8507, 0.9122], ["Si", 0.931, 0.3471, 0.9282], ["O", 0.7427, 0.3548, 0.4722], ["O", 0.8283, 0.045, 0.8023], ["Si", 0.0743, 0.3828, 0.7239], ["O", 0.9847, 0.6813, 0.6489], ["O", 0.4281, 0.6086, 0.7044], ["Zr", 0.5265, 0.7214, 0.6739], ["O", 0.6541, 0.8697, 0.5232], ["Zr", 0.558, 0.0404, 0.5125], ["O", 0.1386, 0.27, 0.7038], ["Si", 0.429, 0.4621, 0.9297], ["O", 0.4195, 0.9417, 0.8915], ["Zr", 0.3686, 0.9645, 0.7567], ["O", 0.232, 0.9914, 0.4993], ["Si", 0.9536, 0.548, 0.6625], ["Si", 0.281, 0.5636, 0.5567], ["O", 0.2207, 0.2104, 0.4738], ["Si", 0.3419, 0.9047, 0.4924], ["Si", 0.4317, 0.2599, 0.9064], ["O", 0.2055, 0.0104, 0.7574], ["O", 0.525, 0.2642, 0.6116], ["O", 0.9012, 0.1904, 0.6788], ["O", 0.9039, 0.3761, 0.9766], ["Zr", 0.0318, 0.7292, 0.5936], ["O", 0.108, 0.0018, 0.6621], ["O", 0.3935, 0.0839, 0.8087], ["O", 0.3493, 0.8071, 0.7818], ["Si", 0.6929, 0.4649, 0.679], ["O", 0.5007, 0.0472, 0.6411], ["O", 0.9475, 0.3334, 0.7409], ["Si", 0.8028, 0.2309, 0.6455], ["Si", 0.6172, 0.7627, 0.7973], ["O", 0.1103, 0.6231, 0.9785], ["O", 0.5386, 0.1738, 0.8935], ["O", 0.9254, 0.8693, 0.8645], ["O", 0.4205, 0.3908, 0.8866], ["O", 0.3362, 0.4928, 0.5958], ["O", 0.7517, 0.9168, 0.7307], ["Si", 0.9848, 0.3565, 0.5942], ["O", 0.8494, 0.6983, 0.7407], ["O", 0.1099, 0.6158, 0.4524], ["Zr", 0.9226, 0.7206, 0.7953], ["O", 0.353, 0.3639, 0.4419], ["O", 0.0856, 0.6448, 0.7813], ["O", 0.9887, 0.3981, 0.5484], ["O", 0.6949, 0.6584, 0.459], ["Zr", 0.7079, 0.135, 0.9191], ["O", 0.4027, 0.3719, 0.6858], ["O", 0.9038, 0.7734, 0.5575], ["Si", 0.3617, 0.8897, 0.9327], ["O", 0.6915, 0.7274, 0.9123], ["Si", 0.4843, 0.179, 0.7854], ["O", 0.5154, 0.4648, 0.4848], ["O", 0.1342, 0.1309, 0.9911], ["Zr", 0.693, 0.5108, 0.492], ["O", 0.3829, 0.6583, 0.5456], ["O", 0.8589, 0.8465, 0.4572], ["O", 0.9834, 0.1039, 0.7473], ["O", 0.1031, 0.2809, 0.6036], ["O", 0.9304, 0.6057, 0.8427], ["O", 0.5759, 0.9044, 0.8042], ["Si", 0.1419, 0.1013, 0.494], ["O", 0.311, 0.9089, 0.6375], ["O", 0.3098, 0.4911, 0.9516], ["O", 0.0451, 0.4933, 0.6949], ["O", 0.639, 0.0985, 0.455], ["O", 0.8183, 0.5316, 0.6769], ["O", 0.7206, 0.3315, 0.6653], ["Zr", 0.1516, 0.0962, 0.7091], ["O", 0.0997, 0.1467, 0.5378], ["O", 0.8253, 0.2624, 0.9113], ["O", 0.7464, 0.7485, 0.8146], ["O", 0.8721, 0.5862, 0.5048], ["O", 0.2719, 0.7826, 0.9225], ["O", 0.3124, 0.6905, 0.852], ["Si", 0.5814, 0.1316, 0.6131], ["O", 0.2274, 0.0877, 0.6005], ["O", 0.1619, 0.4281, 0.7589], ["O", 0.9189, 0.7915, 0.9528], ["O", 0.248, 0.4769, 0.5189], ["Si", 0.4032, 0.9788, 0.6662], ["O", 0.6577, 0.6406, 0.5384], ["O", 0.6014, 0.1516, 0.8133], ["O", 0.7891, 0.0, 0.95], ["O", 0.2927, 0.2653, 0.5552], ["Zr", 0.452, 0.4566, 0.7342], ["O", 0.4765, 0.1955, 0.5063], ["O", 0.0452, 0.2626, 0.939], ["O", 0.131, 0.4822, 0.8355], ["O", 0.6349, 0.1453, 0.9764], ["Si", 0.3708, 0.6891, 0.8079], ["O", 0.698, 0.7448, 0.6786], ["Si", 0.1871, 0.9686, 0.6232], ["Si", 0.9609, 0.0154, 0.7886], ["Si", 0.1681, 0.535, 0.7914], ["Si", 0.0468, 0.945, 0.8622], ["O", 0.4243, 0.9036, 0.5334], ["Si", 0.0347, 0.5433, 0.8667], ["Zr", 0.4524, 0.4104, 0.6316], ["O", 0.6177, 0.7408, 0.7485], ["O", 0.5153, 0.7532, 0.615], ["Zr", 0.363, 0.3246, 0.5033], ["O", 0.1125, 0.6417, 0.891], ["Zr", 0.5239, 0.7554, 0.5563], ["O", 0.0049, 0.4078, 0.463], ["O", 0.0308, 0.0619, 0.468], ["O", 0.6855, 0.9965, 0.8815], ["O", 0.5139, 0.0907, 0.7466], ["O", 0.0609, 0.0182, 0.9038], ["Si", 0.7419, 0.7749, 0.7237], ["O", 0.6293, 0.6636, 0.987], ["O", 0.3011, 0.7821, 0.4741], ["Zr", 0.0392, 0.5098, 0.5064], ["O", 0.3081, 0.195, 0.9064], ["O", 0.6244, 0.4643, 0.722], ["O", 0.2786, 0.9927, 0.9543], ["O", 0.449, 0.3104, 0.7742], ["O", 0.0471, 0.0442, 0.8267], ["O", 0.1479, 0.6231, 0.5642], ["O", 0.8704, 0.2768, 0.6056], ["O", 0.9802, 0.8801, 0.7783], ["O", 0.5941, 0.0777, 0.5687], ["O", 0.7584, 0.1884, 0.7401], ["O", 0.4559, 0.8806, 0.6977], ["O", 0.1553, 0.8536, 0.8577], ["O", 0.9788, 0.4475, 0.8984], ["O", 0.1186, 0.8756, 0.5955], ["O", 0.3142, 0.5688, 0.7867], ["Si", 0.8918, 0.208, 0.7276], ["Zr", 0.7914, 0.7576, 0.5126], ["O", 0.4443, 0.9691, 0.4648], ["Si", 0.6504, 0.6204, 0.9412], ["O", 0.3281, 0.0632, 0.6965], ["O", 0.9768, 0.4761, 0.6207], ["O", 0.4722, 0.3233, 0.9513], ["Si", 0.2099, 0.7401, 0.8812], ["O", 0.4595, 0.8526, 0.9645], ["O", 0.7125, 0.1282, 0.6331], ["O", 0.5921, 0.5169, 0.647]]}, "definitions": "The barrier for holes is the channel's valence edge less the insulator's, and that for electrons is the insulator's conduction edge less the channel's. By our own rule, the glass's valence edge passes over one filled level for every 20 anions, which in oxides usually puts it 0.2 to 0.7 eV under the highest, and with nitrogen can put it further. Its conduction edge passes over up to as many empty levels that are spread over fewer than ten atoms.", "run_times": ["r²SCAN and HSE06 on the channel's crystal in our DFT code (8 atoms): 46 s on 16 vCPUs (Intel Xeon).", "melt, quench and vibrations of the glass with PET-MAD, 6 runs (105 atoms): 914 to 1,838 s each on 4 vCPUs (AMD EPYC, Intel Xeon).", "r²SCAN relaxation of the glass in our DFT code, 6 runs (105 atoms): 167 to 313 s each on 16 vCPUs (AMD EPYC).", "levels of the glass in our DFT code, once with HSE06 and twice with dielectric-dependent PBE0, 6 runs (105 atoms): 193 to 270 s each on 16 vCPUs (AMD EPYC).", "melt and quench of the insulator on the channel with PET-MAD, 10 runs (235 atoms): 821 to 1,258 s each on 16 vCPUs (AMD EPYC).", "r²SCAN relaxation of the stack in our DFT code, 10 runs (235 atoms): 200 to 615 s each on 16 vCPUs (AMD EPYC, Intel Xeon)."]}